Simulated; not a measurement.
{"formula": "SrMo(PO4)2", "space_group": "P-1", "property": "band gap", "method": {"name": "HSE06, without phonons or spin–orbit coupling", "program": "dft", "known_error": "In our one test on a magnet of a 4d or 5d metal HSE06's gap was about 2 eV wider than the measured one, and in 44 magnetic insulators of 3d metals it missed by 0.7 eV on average."}, "notes": ["HSE06's band edges were sought on its k-mesh, at points where the ground state's bands lie at or near their edges, and where its own levels pointed to a narrower gap. So a place that symmetry doesn't fix is usually taken from those bands, and is only rough.", "An atomic sphere holds only a third to three quarters of a 4d or 5d ion's spin.", "Coordinates of k are in the reciprocal axes of the conventional cell.", "The remaining notes are on the crystal's structure and ground state.", "The gap in r²SCAN+U may be too narrow, but a U on Mo or W can also open a gap in a crystal that is really a metal.", "r²SCAN+U can choose the wrong magnetic order, or give one to a crystal that really has none."], "caution": "Some of these results are doubtful; see the notes after them.", "structure": {"cell": {"a": 5.503, "b": 7.128, "c": 9.013, "alpha": 106.63, "beta": 97.98, "gamma": 100.36}, "sites": [["Sr", "2i", 0.2068, 0.2768, -0.0041], ["Mo", "2i", 0.1405, 0.8437, 0.5785], ["P", "2i", 0.1218, 0.5144, 0.7559], ["P", "2i", 0.3625, 0.0341, 0.2954], ["O", "2i", 0.086, 0.5705, 0.1716], ["O", "2i", 0.0703, 0.7215, 0.7404], ["O", "2i", 0.1074, 0.3724, 0.5866], ["O", "2i", 0.1609, 0.979, 0.3942], ["O", "2i", 0.2253, 0.0095, 0.1327], ["O", "2i", 0.3756, 0.5485, 0.859], ["O", "2i", 0.4229, 0.0863, 0.7103], ["O", "2i", 0.4736, 0.7549, 0.6018]], "relaxed_in": "r²SCAN+U (U = 2.7 eV on Mo)", "starting_structure": "a calculated one from the Alexandria database"}, "values": {"band_gap_eV": 2.48, "gap_type": "indirect, but nearly direct", "valence_top_at": "zone-boundary point k = (0.5, −0.5, 0)", "conduction_bottom_at": "near k = (0.31, −0.22, 0.37)", "least_direct_gap_eV": 2.49, "least_direct_gap_at": "zone-boundary point k = (0.5, −0.5, 0)", "sizes_of_the_largest_moments_within_atomic_spheres_μB": {"Mo": 1.06}}, "ground_state": {"method": "r²SCAN+U", "program": "dft", "energy_above_hull_meV_per_atom": 98, "band_gap_eV": 2.11, "magnetic_order": "antiferromagnetic"}, "notes_on_the_results": {"notes": ["HSE06 can hold up moments and open a false gap in a compound of a 4d or 5d metal that is really a metal, as many ruthenates and molybdates are.", "The remaining notes are on the crystal's structure and ground state.", "A U works against bonds between atoms of Mo or W, and favours moments in their place. In this crystal, atoms of Mo or W have moments, and their polyhedra share edges or faces. Not all such neighbours really bond. But if these do, their moments, their couplings and the gap may be false, and a form with shorter bonds may be more stable. An oxide may also seem much more stable than it is: of 36 with such moments, the U lowered the energy above the hull in 28, and by over 100 meV per atom in 11."]}, "run_times": {"this_property": ["HSE06 single point with band energies, 2 runs (24 atoms, 30 k-points, bands at 7 k-points, spin-polarised): 88 to 94 s each on 16 vCPUs (AMD EPYC).", "PBEsol+U single point, 2 runs (24 atoms, 12 k-points, spin-polarised): 18 to 19 s each on 4 vCPUs (AMD EPYC).", "PBEsol+U search for the lowest filling of the orbitals (24 atoms, 12 k-points, spin-polarised, light settings): 82 s on 4 vCPUs (AMD EPYC).", "Together these used 56 vCPU-minutes."]}}